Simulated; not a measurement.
{"formula": "ScZrGa", "space_group": "P6_3/mmc", "property": "magnetic moments under pressure", "method": {"name": "r²SCAN, from cells of slightly less and more volume with the shape and atoms relaxed, at 0 K", "program": "dft", "known_error": "In our tests of r²SCAN on three strongly magnetic metals, the net moment's fall with pressure was within 12% of the measured one in two of them, but three times too small in YFe₂, and in 29 crystals whose d ln m/d ln V was 1 or more, another meta-GGA found no magnetic order in half, and typically differed by a factor of two in the rest."}, "notes": ["The remaining notes are on the crystal's structure and ground state.", "r²SCAN can give a metal moments that are too large, or that the real one lacks, and can choose the wrong order."], "caution": "The crystal's structure or ground state is in some doubt; see the notes after the results.", "values": {"log_moment_slope_with_log_volume": 1.52, "hydrostatic_bulk_modulus_GPa": 90.2}, "structure": {"cell": {"a": 4.812, "c": 6.05}, "sites": [["Sc", "2c", "1/3", "2/3", 0.25], ["Zr", "2a", 0, 0, 0], ["Ga", "2d", "1/3", "2/3", 0.75]], "relaxed_in": "r²SCAN", "starting_structure": "a calculated one from the Alexandria database"}, "ground_state": {"method": "r²SCAN", "program": "dft", "energy_above_hull_meV_per_atom": 38, "magnetic_order": "antiferromagnetic"}, "notes_on_the_results": {"notes": ["With 2% less and more volume (steps of 0.02 in ln V), and the shape and atoms relaxed, in the same magnetic order, the pressure changes by +1.87 and −1.73 GPa, which is a bulk modulus of 90.2 GPa. Each 1% of volume changes a by 0.30% and c by 0.40%.", "The integral of the spin density's size, which is 0.44 μB per atom, changes by −3.05% when squeezed and by +3.04% when stretched, so d ln m/d ln V is 1.52.", "The remaining notes are on the crystal's structure and ground state.", "In its magnetic order, a distortion strains the crystal by up to 0.8%, which is averaged out in the structure that is given."]}, "run_times": {"this_property": ["r²SCAN relaxation in a fixed cell, 8 runs (12 atoms, 336 k-points, spin-polarised): from 13 s (1 step) to 47 s (4 steps) on 16 vCPUs (AMD EPYC), summing to 2.8 min."]}}